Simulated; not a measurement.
{"formula": "Ba2ZnWO6", "space_group": "Fm-3m", "property": "the electronic and static permittivities, Born charges and optical vibrations at Γ", "method": {"name": "the dielectric response, starting from the crystal as relaxed in RPBE", "program": "our DFT code", "run_in": "RPBE", "as_run": ["Our DFT code calculated the response to a field and the vibrations at Γ by perturbation theory in RPBE, for the relaxed crystal."], "by_quantity": ["birefringence: RPBE, of the electrons alone, at long wavelengths; in size", "refractive index: RPBE, of the electrons alone, at long wavelengths"], "in_general": "Perturbation theory gives the electronic permittivity and, except in most magnets, the Born charges. Where it can't take the ground state's functional, another stands in. Harmonic vibrations give the ions' part. Against measurements, r²SCAN's electronic permittivity was typically 5% off (HSE06's 2%), at worst 31% high or 66% low, and the top frequency 3%. Across 120 crystals, r²SCAN's static permittivity was typically 4% off below 20, and 21% above. Our DFT code gives the electrons' response and force constants. A repeat uses VASP. Our own scripts take slopes where runs give only forces or Berry phases, impose symmetry and sum rules, find the modes, and apply Gonze and Lee's formulas."}, "notes": ["Our DFT code calculated the response to a field and the vibrations at Γ by perturbation theory in RPBE, for the relaxed crystal."], "structure": {"cell": {"a": 8.288}, "sites": [["Ba", "8c", 0.25, 0.25, 0.25], ["Zn", "4a", 0, 0, 0], ["W", "4b", 0.5, 0.5, 0.5], ["O", "24e", 0.2645, 0, 0]], "relaxed_in": "RPBE", "starting_structure": "a calculated one from the Materials Project"}, "values": {"electronic_permittivity": 4.86, "static_permittivity": 59.7, "refractive_index": 2.205, "birefringence": 0, "lowest_optical_vibration_at_Γ_in_cm⁻¹": 90, "highest_vibration_at_Γ_without_the_longitudinal_shift_in_cm⁻¹": 759, "highest_vibration_at_Γ_with_the_longitudinal_shift_in_cm⁻¹": 759}, "notes_on_the_results": {"notes": ["Electronic permittivity ε∞, with the ions held: 4.86. Well below the gap and above the vibrations, the mean gives a refractive index of 2.205.", "Born charges in e, as means over directions: Ba +2.83, Zn +3.31, W +7.01, O −2.66 (principal values −4.26, −1.87 and −1.87).", "Static permittivity, with the ions free and the cell held: 59.7. Of the 54.8 that the ions add to the mean, 41.5 comes from the vibration at 99 cm⁻¹ (kinetic energy 37% O, 32% Ba, 20% W and 11% Zn), 6.75 from that at 114 cm⁻¹ (71% Zn and 24% Ba) and 5.29 from that at 283 cm⁻¹ (49% O and 44% W). The polar vibrations' mean frequency, weighted by what each adds and taken over inverse squares, is 106 cm⁻¹.", "Optical vibrations at Γ, without the longitudinal shift, in cm⁻¹: 90 (×3), 99* (×3), 101 (×3), 114* (×3), 234 (×3), 283* (×3), 403 (×3), 482 (×2), 526* (×3), 759. Those marked * are infrared-active. The lowest one's kinetic energy is 100% O, and the highest one's 100% O. With the field that a long polar wave brings, the polar vibrations reach 651 cm⁻¹ at most, so the highest frequency is still the 759 of one that isn't polar."]}, "run_times": {"this_calculation": ["Our DFT code, RPBE DFPT Γ-point phonons, permittivity and Born charges with their ground state (10 atoms, 4×4×4 k-mesh, 4×4×4 k-mesh for the field's response in a reduced basis): 79 s on 4 vCPUs (AMD EPYC)."]}}